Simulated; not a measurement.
{"formula": "CrMn", "space_group": "Pm-3m", "property": "magnetic ordering temperature, exchange couplings and magnons", "method": {"name": "r²SCAN linear response, with a classical Monte Carlo", "program": "The DFT code and UppASD 6.0.2"}, "notes": ["The spins are turned slightly, with all the electrons free to relax, and the energy is mapped on E = −Σ J e·e over pairs of unit vectors, so a positive J favours parallel spins.", "The Curie–Weiss temperature is much rougher than an ordering temperature, and can have the wrong sign where couplings compete.", "A coupling's neighbours are the number of such pairs that an atom of its first site has, on average.", "The remaining notes are on the crystal's structure and ground state.", "r²SCAN puts the magnetic metals Cr, Fe and Co too low in energy beside many of their compounds, so one that has been made can seem unstable, most of all where that element is among its competing phases.", "r²SCAN can give a metal moments that are too large, or that the real one lacks, and can choose the wrong order.", "r²SCAN's large moments on Cr or Mn made several metals' volumes over 5% too large in our tests."], "caution": "Some of these results are doubtful; see the notes after them.", "values": {"curie_temperature_K": 1610, "mean_field_temperature_K": 2060, "curie_weiss_temperature_K": -4110, "model_keeps_the_order": true, "magnon_bandwidth_meV": 516, "mean_spins_with_what_they_induce_μB": {"Cr": 3.02, "Mn": 3.74}, "chief_couplings": [{"pair": "Cr–Mn", "distance_Å": 2.64, "neighbours": 8, "spins": "opposed", "J_meV": -77.6}, {"pair": "Cr–Mn", "distance_Å": 5.05, "neighbours": 24, "spins": "opposed", "J_meV": -8.4}, {"pair": "Cr–Cr", "distance_Å": 3.04, "neighbours": 6, "spins": "parallel", "J_meV": -48.7}, {"pair": "Cr–Cr", "distance_Å": 4.3, "neighbours": 12, "spins": "parallel", "J_meV": 11.9}, {"pair": "Cr–Cr", "distance_Å": 9.13, "neighbours": 6, "spins": "parallel", "J_meV": -9.6}, {"pair": "Cr–Cr", "distance_Å": 9.13, "neighbours": 24, "spins": "parallel", "J_meV": -0.3}, {"pair": "Mn–Mn", "distance_Å": 3.04, "neighbours": 6, "spins": "parallel", "J_meV": -37.0}, {"pair": "Mn–Mn", "distance_Å": 4.3, "neighbours": 12, "spins": "parallel", "J_meV": -15.2}]}, "structure": {"cell": {"a": 3.044}, "sites": [["Cr", "1a", 0, 0, 0], ["Mn", "1b", 0.5, 0.5, 0.5]], "relaxed_in": "r²SCAN", "starting_structure": "a calculated one from the Open Quantum Materials Database"}, "ground_state": {"method": "r²SCAN", "program": "dft", "energy_above_hull_meV_per_atom": 23, "magnetic_order": "ferrimagnetic"}, "notes_on_the_results": {"notes": ["In this calculation it is a metal.", "All of one atom's couplings add up to: Cr +608, Mn +451 meV. In such a sum each counts as positive where it favours this order. The model fades them out between 12 and 24 Å, and each sum is of the faded ones, though the chief couplings are given whole. In the model, parallel spins lie 796 meV per spin above this order, with the structure held.", "In the model this order is stable against every small turn, so no spiral, canting or other order lies lower.", "Couplings that oppose this order cancel 48% of those that favour it. The Monte Carlo's figure is sensitive to errors in that share. In a ferrimagnet the Curie–Weiss temperature describes only the susceptibility far above the transition, and says little about the transition itself.", "The magnons are from linear spin-wave theory without anisotropy, and the stiffness D of ħω = Dq² is 5270 meV Å². That is an exchange stiffness A of 54 pJ/m. But the long waves depend too much on distant couplings for that to be given as a value. The higher magnons would be broadened by the electrons' spin flips.", "The response is on a k-mesh of 6,750 points, with a smearing of 0.1 eV.", "A metal's distant couplings converge slowly. In our test on 142 metals of up to 16 atoms, by the force theorem, a k-mesh 1.5 times as fine, with the couplings faded out by 36 Å, changed the mean-field temperature by a median 1%. It changed those stiffnesses and magnon speeds that we would give as values by a median 3%, and one in ten by over 14%, and it reversed the order's stability against small turns in 9 of the metals."]}, "run_times": {"this_property": ["r²SCAN single point (2 atoms, 500 k-points, spin-polarised, light settings): 4 s on 4 vCPUs (AMD EPYC).", "r²SCAN single point with exchange couplings (2 atoms, 6,750 k-points, spin-polarised): 5.5 min on 4 vCPUs (Intel Xeon).", "UppASD, classical Heisenberg Monte Carlo temperature scan with the model's ground state and spin waves (2 spins and 4,110 couplings per cell, supercells of some thousands of spins): 14 min on 4 vCPUs (Intel Xeon).", "Together these used 78 vCPU-minutes."]}}